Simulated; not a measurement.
{"formula": "Al4Sb3As", "space_group": "P-43m", "property": "point defect", "of": {"defect": "Sb on As's site"}, "method": {"name": "HSE06 supercell at one k-point, with the atoms relaxed from where r²SCAN+rVV10 left them after a search in PBEsol, and corrected for its size, with r²SCAN+rVV10's changes of energy in a larger supercell of 96 atoms", "program": "VASP 6.6.1, with our DFT code for the band gap and the permittivities, and pydefect 0.10.1 for the correction", "known_error": "This sort of defect wasn't checked systematically, but donors' levels deeper than 0.1 eV were 0.3 eV from measured ones on average, and anion vacancies' 0.5 eV; those tests had no larger supercell and no relaxation in the hybrid."}, "notes": ["Charges from +2 to −2 were calculated, in a supercell of 48 atoms whose images lie 10.5 Å apart. There, at one mean-value k-point, away from Γ, VASP relaxed 13 defect structures with PBEsol, and then, with r²SCAN+rVV10, the best at each charge that the defect held. A relaxation stops, often at its first step in the second functional, once it is predicted to gain under 4 meV more in the first or 8 meV in the second, and that gain is counted. One that runs out of steps may have up to 50 meV left. The size correction (after Kumagai and Oba) uses a static permittivity of 11.3.", "An electron that might trap itself beside it wasn't sought. Only the nearest neighbours are listed, so longer bonds may be left out.", "The remaining notes are on the crystal's structure and ground state.", "Without spin–orbit coupling, a narrow gap in r²SCAN+rVV10 of a compound of Sb, Te, Hg or Tl can be too wide as well as too narrow.", "With spin–orbit coupling a gap in r²SCAN+rVV10 is usually too narrow, so it needn't be nearer the real one than the gap without."], "structure": {"cell": {"a": 6.035}, "sites": [["Al", "4e", 0.2402, 0.2402, 0.2402], ["Sb", "3c", 0, 0.5, 0.5], ["As", "1a", 0, 0, 0]], "relaxed_in": "r²SCAN+rVV10", "starting_structure": "an ordered model of a disordered alloy, made by putting other elements into a structure from the Materials Project or the Crystallography Open Database and relaxing it with the learned potential PET-OMat"}, "values": {"host_band_gap_eV": 1.44, "stable_charges": [0], "transition_levels": []}, "ground_state": {"method": "r²SCAN+rVV10", "program": "our DFT code", "energy_above_hull_meV_per_atom": 25, "magnetic_order": "none"}, "notes_on_the_results": {"notes": ["VASP then relaxed the perfect cell and one of the defect's structures in HSE06, on the same lattice but without dispersion forces. The perfect cell's atoms moved by up to 0.01 Å, which gained 0.01 eV, and the defect's structures were given the same moves beforehand. The valence-band top is the perfect cell's highest level, moved by r²SCAN's step from its k-point to the true top. The gap of 1.44 eV is HSE06's by our DFT code on r²SCAN's structure, plus the 0.02 eV by which relaxing widened it at the cell's k-point. These values leave out spin–orbit coupling, which narrows the ground state's gap by 0.18 eV.", "With r²SCAN+rVV10, VASP also relaxed the states that are stable or nearly so in a larger supercell, of 96 atoms whose images lie 14.8 Å apart, and corrected them likewise. That changed their energies by 0.00 eV at 0. HSE06 wasn't run in that cell, and its energies at those charges are given the same changes.", "The defect is neutral at every Fermi level, with no level found in the gap. No positive state was found to be stable in the gap. No negative state was found to be stable in the gap.", "Counting from the valence-band top, the study from r²SCAN+rVV10's energies, in HSE06's gap of 1.42 eV on r²SCAN's structure, has no level in the gap.", "At a charge of 0, it has 4 Al at 2.67 Å, where As had 4 Al at 2.52 Å.", "The defect's own relaxation in HSE06 gained 0.00 eV at 0."]}, "run_times": {"this_property": ["Our DFT code, r²SCAN single point, 2 runs (8 atoms): 6 s (54 k-points) and 7 s (256 k-points) on 4 vCPUs (AMD EPYC).", "Our DFT code, r²SCAN single point with band energies, 3 runs (8 atoms): from 5 s (54 k-points, bands at 4 k-points) to 6 s (5×5×5 k-mesh, bands at 4 k-points) on 4 vCPUs (AMD EPYC), summing to 17 s.", "Our DFT code, HSE06 single point with band energies (8 atoms, 5×5×5 k-mesh, bands at 1 k-point): 32 s on 16 vCPUs (AMD EPYC).", "Our DFT code, r²SCAN DFPT Γ-point phonons, permittivity and Born charges with their ground state (8 atoms, 5×5×5 k-mesh, 5×5×5 k-mesh for the density and further k-points of its own for the field's response): 25 s on 16 vCPUs (AMD EPYC).", "pydefect, finite-size charge corrections, 12 runs: 2 to 3 s each on 4 vCPUs, summing to 26 s.", "Its runs, timed or not, include those on the perfect crystal, and the semilocal search for the defect's structures."]}}